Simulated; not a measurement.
{"formula": "Ag3Bi3GeS8", "space_group": "R-3m", "property": "refractive index and optical absorption", "method": {"name": "r²SCAN by independent particles, moved to HSE06's gap, without excitons, local fields, phonons or spin–orbit coupling", "program": "dft", "known_error": "In our tests on 54 crystals with direct gaps over 1.2 eV, it missed the refractive index measured below the gap by 3% on average, while Abbe numbers were about a quarter too high, and absorption near the edge was often only half the measured."}, "notes": ["If p, d or f levels of Bi form a band edge, spin–orbit coupling mixes them, which can brighten a weak or forbidden transition, though not one that parity forbids.", "The onsets share the error of HSE06's gap. In our tests on 56 compounds of Tl, Pb or Bi, HSE06 without spin–orbit coupling missed the measured gap by 0.5 eV on average, and was usually too wide.", "The remaining notes are on the crystal's structure and ground state.", "r²SCAN puts Cu's and Ag's filled d levels too high, so such a compound's gap is typically 0.6 to 1.1 eV too narrow, and can close."], "caution": "Some of these results are doubtful; see the notes after them.", "structure": {"cell": {"a": 7.911, "c": 19.024}, "sites": [["Ag", "9d", 0.5, 0, 0.5], ["Bi", "9e", 0.5, 0, 0], ["Ge", "3a", 0, 0, 0], ["S", "6c", 0, 0, 0.2478], ["S", "18h", 0.1448, 0.8552, 0.0768]], "relaxed_in": "r²SCAN", "starting_structure": "a calculated one from the Alexandria database"}, "values": {"refractive_index_at_long_wavelengths": 3.44, "electronic_permittivity": 11.9, "refractive_index_at_589_nm": 3.94, "refractive_index_at_589_nm_by_polarisation": {"across c": 4.07, "along c": 3.68}, "birefringence_at_long_wavelengths": 0.355, "birefringence_at_589_nm": 0.383, "abbe_number": null, "onset_of_direct_absorption_at_1_per_μm_eV": 1.55, "onset_above_band_gap_eV": 0.67, "onset_of_direct_absorption_at_10_per_μm_eV": 2.45, "direct_absorption_at_589_nm_per_μm": 5.8, "efficiency_of_an_ideal_solar_cell_0.5_μm_thick_by_direct_absorption_percent": 14.9}, "ground_state": {"method": "r²SCAN", "program": "dft", "energy_above_hull_meV_per_atom": 74, "magnetic_order": "none"}, "notes_on_the_results": {"notes": ["Every transition is moved up by 0.58 eV, which makes the least direct gap 1.36 eV, as in HSE06. The band gap in HSE06 is 0.88 eV, and without phonons nothing is absorbed between the two.", "The transition across r²SCAN's least direct gap, at Γ, is forbidden or nearly so: its Kane energy 2|p|²/m is under 0.01 eV. The first transition at that point whose mean Kane energy is 1 eV or more lies 0.45 eV higher.", "The polarisations' onsets lie close together: their spread, from where one reaches 1 per μm to where all do, is 0.04 eV.", "Up to 8 eV, the mean ε₂, smoothed by 0.1 eV, has peaks of 2.7 at 1.8 eV and 24 at 3.5 eV.", "Light of 589 nm lies above the direct gap, so the index there is the real part of a complex one, which we haven't tested and which can change fast with the wavelength. The mean index rises by 0.7050 from 656 to 486 nm, for an Abbe number of 4.2, which doesn't count, since the crystal absorbs at or near those wavelengths.", "Sunlight (AM1.5G) offers 52.1 mA/cm² above the band gap of 0.88 eV, of which a film 500 nm thick on a mirror, with no reflection at its front, absorbs 28.1 by direct transitions. With only the radiative loss of a perfect absorber with that gap, a film's efficiency would be 14.9%. With so indirect a gap a real film also absorbs with a phonon's help, as silicon does, and could be far more efficient.", "Spin–orbit coupling, which is left out, narrows the least direct gap by 0.15 eV, and may move the onsets by as much. The absorption at 589 nm could then be much stronger."]}, "run_times": {"this_property": ["HSE06 single point with band energies (15 atoms, 50 k-points, bands at 3 k-points): 44 s on 16 vCPUs (AMD EPYC).", "HSE06 single point (15 atoms, 50 k-points): 21 s on 16 vCPUs (AMD EPYC).", "r²SCAN single point with independent-particle optics (15 atoms, 98 k-points, 146 bands, k·p interpolation between the k-points): 72 s on 4 vCPUs (AMD EPYC).", "r²SCAN single point with independent-particle optics (15 atoms, 98 k-points, 1 k-point for the optics, 23 empty bands): 23 s on 4 vCPUs (AMD EPYC).", "Together these used 24 vCPU-minutes."]}}